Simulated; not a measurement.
{"formula": "BaCuSn3", "space_group": "I4mm", "property": "Mössbauer parameters", "of": {"nucleus": "119Sn"}, "method": {"name": "r²SCAN", "program": "dft", "known_error": "In our tests its isomer shifts missed 27 measured ones by 0.12 mm/s on average, and its splittings were typically a quarter off, and too large for tin(II)."}, "notes": ["The parameters are for atoms at rest. Velocities are for the γ ray of 23.87 keV. The splitting has the sign of eQVzz, for the excited level's tabulated quadrupole moment Q of −132 mb (Stone, IAEA, INDC(NDS)-0833, 2021). A site's number counts its element's sites in the structure's order.", "The isomer shift is against CaSnO₃ or SnO₂, from the density at the nucleus by a straight line that is fitted to the measured shifts of 27 sites. How well it ranks similar crystals hasn't been tested.", "Spin–orbit coupling is left out, which can move the gradients at and beside Sn. In our tests it moved some heavy elements' by next to nothing, and Bi's in Bi₂Se₃ by over half."], "values": {"sites": {"Sn1": {"isomer_shift_mm_per_s": 2.13, "quadrupole_splitting_mm_per_s": 0.56, "Vzz_1e21_V_per_m2": -6.8, "asymmetry": 0, "Vzz_axis": "along c (towards a neighbouring Cu)"}, "Sn2": {"isomer_shift_mm_per_s": 2.33, "quadrupole_splitting_mm_per_s": -1.28, "Vzz_1e21_V_per_m2": 14.4, "asymmetry": 0.65, "Vzz_axis": "at right angles to c"}}, "mean_isomer_shift_mm_per_s": 2.26}, "structure": {"cell": {"a": 4.943, "c": 11.015}, "sites": [["Ba", "2a", 0, 0, 0], ["Cu", "2a", 0, 0, 0.3511], ["Sn", "2a", 0, 0, 0.5904], ["Sn", "4b", 0, 0.5, 0.2518]], "relaxed_in": "r²SCAN", "starting_structure": "a calculated one from the Open Quantum Materials Database"}, "ground_state": {"method": "r²SCAN", "program": "dft", "energy_above_hull_meV_per_atom": 0, "magnetic_order": "none"}, "notes_on_the_results": {"notes": ["By Löwdin's projections, Sn1's valence shell holds 1.43 s and 2.74 p electrons, of which the p orbital along the axis of Vzz holds 1.00 electrons, and the two across it 0.87 each on average; Sn2's valence shell holds 1.53 s and 2.70 p electrons, of which the p orbital along the axis of Vzz holds 0.74 electrons, and the two across it 0.98 each on average. These counts move charge from anions to cations, so they compare only between sites with like neighbours, and to about 0.03 electron. In our tests such counts followed large changes of a gradient, but not always those of about 10%. In a few test crystals an s electron was worth about +3.6 mm/s of shift, and a p electron −0.4."]}, "run_times": {"this_property": ["r²SCAN single point with electric field gradients (5 atoms, 3,200 k-points): 15 s on 16 vCPUs (AMD EPYC).", "r²SCAN single point with electric field gradients (5 atoms, 1,600 k-points): 34 s on 4 vCPUs (AMD EPYC).", "r²SCAN single point (5 atoms, 600 k-points): 18 s on 4 vCPUs (AMD EPYC).", "Together these used 7.5 vCPU-minutes."]}}